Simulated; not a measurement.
{"formula": "NbNiRhPt", "space_group": "I-4m2", "property": "relaxed structure and formation energy", "method": {"name": "r²SCAN", "program": "dft", "known_error": "On alloys and other crystals with few anions or none in our tests, it missed measured formation enthalpies by 0.05 eV per atom and volumes by 1.5% on average. Its competing phases and elements may have used any of our builds. Put on one zero, their energies agreed within 0.13 meV per atom in nine of ten, but about one magnetic run in fifty ended in another state."}, "notes": ["A learned potential took the relaxation's first steps, and DFT finished it. No distortion of lower symmetry was looked for, except any that an order of spins or orbitals brings, so the crystal may be unstable against one.", "The values with spin–orbit coupling rest on a further run, with no atom moved. All the others leave it out.", "The hull is built from a list of measured and predicted phases of these elements, in the same method. Most of those were relaxed by a learned potential and then loosely by DFT, which in a few left the potential's cell as it was.", "In our tests the cohesive energies of 22 transition metals missed by 0.4 eV per atom on average, and a compound carries its elements' errors in proportion.", "The states at the Fermi level are averaged over about 0.1 eV.", "The formation energy is relative to bcc Nb, ferromagnetic fcc Ni, fcc Rh and fcc Pt.", "Our list of phases has no other structure of this formula, so none was compared."], "values": {"formation_energy_eV_per_atom": -0.541, "energy_above_hull_meV_per_atom": 27, "cohesive_energy_eV_per_atom": 6.09, "band_gap_eV": 0.0, "states_at_fermi_level_per_eV_per_atom": 0.79, "unenhanced_sommerfeld_coefficient_mJ_per_K2_per_mol_of_atoms": 1.86, "density_g_per_cm3": 13.15, "volume_Å3_per_atom": 14.2, "magnetic_order": "none", "formation_energy_with_spin_orbit_eV_per_atom": -0.539, "band_gap_with_spin_orbit_eV": 0.0, "states_at_fermi_level_with_spin_orbit_per_eV_per_atom": 0.79, "dimensions_of_bonding": 3, "is_polar": false, "nearest_neighbours_Å": {"Nb–Pt": 2.71, "Nb–Rh": 2.71, "Ni–Rh": 2.71}, "neighbours": {"Nb": "4 Rh at 2.71 Å, 4 Pt at 2.71 Å and 4 Ni at 2.73 Å [cuboctahedron]", "Ni": "4 Rh at 2.71 Å, 4 Pt at 2.71 Å and 4 Nb at 2.73 Å [cuboctahedron]", "Rh": "4 Nb at 2.71 Å, 4 Ni at 2.71 Å and 4 Pt at 2.73 Å [cuboctahedron]", "Pt": "4 Nb at 2.71 Å, 4 Ni at 2.71 Å and 4 Rh at 2.73 Å [cuboctahedron]"}, "shortest_distances_of_other_pairs_Å": {"Nb–Nb": 3.86, "Ni–Ni": 3.86, "Rh–Rh": 3.86, "Pt–Pt": 3.86}, "lowest_mixture_of_other_formulas": [{"formula": "Nb4Ni7Pt5", "space_group": "Pm", "share_of_atoms": 0.444, "formation_energy_eV_per_atom": -0.517, "structure_is_from": "our own calculations"}, {"formula": "NbRh3", "space_group": "P6_3/mmc", "share_of_atoms": 0.333, "formation_energy_eV_per_atom": -0.582, "structure_is_from": "the Materials Project"}, {"formula": "NbNiPt2", "space_group": "Pmmn", "share_of_atoms": 0.222, "formation_energy_eV_per_atom": -0.651, "structure_is_by_analogy": true}], "energy_above_that_mixture_meV_per_atom": 27}, "structure": {"cell": {"a": 3.861, "c": 7.618}, "sites": [["Nb", "2a", 0, 0, 0], ["Ni", "2b", 0, 0, 0.5], ["Rh", "2c", 0, 0.5, 0.25], ["Pt", "2d", 0, 0.5, 0.75]], "relaxed_in": "r²SCAN", "before_relaxation": {"source": "a calculated one from the Alexandria database", "space_group": "I-4m2", "cell": {"a": 3.903, "c": 7.683}, "sites": [["Nb", "2a", 0, 0, 0], ["Ni", "2b", 0, 0, 0.5], ["Rh", "2c", 0, 0.5, 0.25], ["Pt", "2d", 0, 0.5, 0.75]]}}, "notes_on_the_results": {"notes": ["No lower state came from starting with parallel or opposed spins. The first, coarse run had moments, which died in the relaxation."]}, "run_times": {"relaxation_and_ground_state": ["The learned potential PET-OMat, first guess at the structure, which DFT may not use (4 atoms): 12 s on 4 vCPUs (AMD EPYC).", "r²SCAN single point, 8 runs: from 8 s (4 atoms, 600 k-points, light settings) to 45 s (8 atoms, 300 k-points, spin-polarised, light settings) on 4 vCPUs (AMD EPYC), summing to 2.5 min.", "r²SCAN relaxation, 2 runs (4 atoms, 800 k-points, spin-polarised, 5 steps): 26 to 30 s each on 4 vCPUs (AMD EPYC).", "r²SCAN relaxation (4 atoms, 3,456 k-points, 4 steps): 12 s on 16 vCPUs (AMD EPYC).", "r²SCAN single point with band energies (4 atoms, 800 k-points, bands at 301 k-points): 13 s on 4 vCPUs (AMD EPYC).", "r²SCAN single point with density of states (4 atoms, 15×15×15 k-mesh): 23 s on 4 vCPUs (AMD EPYC).", "r²SCAN+SOC single point with density of states (4 atoms, 15×15×15 k-mesh): 24 s on 16 vCPUs (AMD EPYC).", "Together these used 26 vCPU-minutes."]}}